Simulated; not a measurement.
{"formula": "Al2O3", "crystal": "Al2O3", "space_group": "R-3c", "property": "how much a point defect lowers the lattice thermal conductivity", "of": {"defect": "F between the atoms", "charge": 1, "unpaired_electrons": 0, "masses_amu": {"F": 19.0}, "1e20_per_cm3_as_percent_of_the_atoms": 0.085}, "series": ["Defects between the atoms in Al2O3, at a charge of +1, as scatterers of heat", "F between the atoms in Al2O3, at each charge, as a scatterer of heat", "F between the atoms in different crystals, at a charge of +1, as a scatterer of heat"], "method": {"programs": "VASP 6.6.1 for the forces, phono3py 4.13 for three-phonon scattering and the Boltzmann equation, FourPhonon 1.3 for four-phonon scattering, and our own scripts for the sum over the three lowest branches, isotope scattering (by Tamura's formula), relaxations, force constants and T-matrix", "steps": ["The defect's spin and starting structure were taken from a separate search of ours in VASP, among several structures. By that search's energies in r²SCAN, set against HSE06's band edges, this is its stable charge for Fermi levels from 1.13 to 2.61 eV above the valence-band top, in a gap of 8.11 eV.", "It was relaxed in r²SCAN in supercells of 80 and 160 sites, and from r²SCAN's structure in HSE06 and in PBEsol in 80, each at that method's own lattice constants, in a uniform background charge. Its distances and stretching constants are given for the large supercell in r²SCAN, and for the small one in the other two.", "In each of those, force constants were calculated for the guest and its first neighbours, and for any far-moved or spin-bearing atoms and their neighbours, by moves of ±0.02 Å, with symmetry used for equivalent atoms. In r²SCAN's small supercell that was done for the nearest 20 atoms, out to about the second neighbours, and every method takes the outer ones' part from there. HSE06 and PBEsol take the change from the small supercell to the large one from r²SCAN. Further out, to about 8 Å, the change in the force constants comes from the defect's strain and the pure crystal's third-order constants.", "Each phonon's rate of scattering is the T-matrix's, which holds to all orders for one defect in an endless crystal (after Mingo and others, 2010). It's averaged over the defect's orientations, multiplied by the concentration, and added to the phonon's other rates. A rate that is given for a frequency is a weighted mean over the phonons within about 12% of it, each scaled to it as the fourth power (or within about 20% and as the square, for the pure crystal's). So near a sharp resonance it can be far from the rate at that very frequency. Mass and bonds interfere, so their separate parts don't add up to the whole. A resonance here is a frequency at which one scattering channel's phase shift rises through an odd multiple of π/2, where that channel scatters as strongly as it can. It may be sharp or very broad, and is counted only if the shift goes on by at least 0.1π before it falls back. The shifts are found with the crystal's spectrum smoothed over about 0.2% of its highest frequency, so a resonance that needs a sharper feature of that spectrum, such as a flat band's edge, isn't counted. In 200 tests on coarser grids of frequencies and wavevectors, 96% gave the same result within 3%. In the others the lowest resonance moved by up to 60%, or was found on only one grid.", "The pure crystal was relaxed in each method, at 0 K and with no thermal expansion. HSE06's was relaxed in r²SCAN with the hybrid's change in the forces and stress added, as found in a supercell of 80 atoms.", "Its harmonic force constants come from moving each atom by ±0.02 Å, in r²SCAN in a supercell of 160 atoms. HSE06's and PBEsol's are those, plus the method's own difference from r²SCAN in 80 atoms. Each supercell has one k-point, away from Γ, and a cutoff of 420 eV. The dipoles' long-range part has VASP's Born charges in PBEsol, and the electronic permittivity in r²SCAN from our DFT code. It's multiplied by 1.01 in HSE06 and 0.92 in PBEsol, as fitted to their distant force constants.", "Its third- and fourth-order constants were fitted to the forces in small, randomly shaken supercells, in r²SCAN and in PBEsol. HSE06 has no fit of its own. It takes r²SCAN's, with the third order multiplied by 0.99, the ratio of the two methods' cubic forces in one shaken supercell.", "The conductivity is the lattice's alone, with three-phonon, four-phonon and natural isotope scattering, and is a mean over directions unless one is named. Relaxation times were summed over a mesh of 2,535 wavevectors, except in the three lowest branches, which our own script summed over 6,000 distinct ones that crowd towards Γ. There the three- and four-phonon rates are interpolated, with the three-phonon ones near Γ calculated on meshes two and four times as fine. For longer waves than were calculated, both are taken to fall as the square of the frequency. What the full solution of the Boltzmann equation adds to the relaxation times' result was taken from a mesh of 441 wavevectors, and the tunnelling between branches was added."], "known_error": "This method missed our pass mark against measurements at 300 K. For 11 impurities that give few free carriers, r²SCAN's added thermal resistivity is typically off by a factor of 1.6, either way, where the mark was 1.5. The worst three are off by 2.5 to 3, and the conductivity itself typically by 22%. Of 21 pairs of their samples that differ clearly, 15 are in the right order. A twelfth impurity gave no result. No oxide or interstitial is in that check. It's much worse for dopants that give free carriers. For five in Si, 3C-SiC and GaN, the measured added resistivity is typically four times r²SCAN's, and can be far more, probably because the carriers' own scattering is left out. So these values aren't those of a crystal with that many free carriers. The change in the force constants is cut off beyond the nearest atoms, in every method alike. Against r²SCAN's own forces for a frozen sound wave, on ten dopants, that put the bonds' part of the scattering off by about 10% in the middle of the acoustic band, and by a typical factor of 1.5 (2.7 at worst) at the lowest frequencies tested, either way. Against published calculations of 12 defects, r²SCAN's added resistivity is within 40% for nine. For three shallow dopants it's about two to four times smaller than theirs, which we haven't explained."}, "results": {"r²SCAN": {"mean_conductivity_at_300_K_without_free_carriers_W_per_m_K": {"pure": 38.8, "1e17 per cm³": 38.8, "1e18 per cm³": 38.7, "1e19 per cm³": 37.4, "1e20 per cm³": 29.3, "1e21 per cm³": 14.3}, "defects_per_cm3_that_lower_it_by": {"a tenth": 3e+19, "half": 4.3e+20}, "with_1e20_defects_per_cm3": {"fall_at_300_K_percent": 25, "added_thermal_resistivity_at_300_K_m_K_per_kW": 8.4, "conductivity_at_300_K_with_part_of_the_scattering_W_per_m_K": {"the change of the bonds alone, as if the guest had no mass": 29.9}, "other_conductivities_W_per_m_K": {"across c, at 300 K": {"pure": 38.9, "with_defects": 29.2}, "along c, at 300 K": {"pure": 38.7, "with_defects": 29.5}, "at 200 K": {"pure": 76.0, "with_defects": 47.3}, "at 400 K": {"pure": 26.5, "with_defects": 21.8}, "at 600 K": {"pure": 16.7, "with_defects": 14.9}, "with boundaries that limit free paths to 20 nm, at 300 K": {"pure": 13.3, "with_defects": 11.0}, "with boundaries that limit free paths to 100 nm, at 300 K": {"pure": 22.5, "with_defects": 17.0}, "with boundaries that limit free paths to 1000 nm, at 300 K": {"pure": 32.2, "with_defects": 23.4}}, "below_which_half_of_the_heat_is_carried_by_relaxation_times_at_300_K": {"frequency_THz": {"pure": 5.1}, "free_path_nm": {"pure": 53}}, "mean_scattering_rates_of_phonons_at_300_K_per_ns": {"2 THz": {"by_the_defects": 2.5, "by_their_bonds_alone": 2.3, "in_the_pure_crystal": 33}, "3 THz": {"by_the_defects": 20, "by_their_bonds_alone": 18, "in_the_pure_crystal": 75}, "4 THz": {"by_the_defects": 190, "by_their_bonds_alone": 150, "in_the_pure_crystal": 130}, "6 THz": {"by_the_defects": 150, "by_their_bonds_alone": 130, "in_the_pure_crystal": 260}, "8 THz": {"by_the_defects": 130, "by_their_bonds_alone": 120, "in_the_pure_crystal": 360}, "12 THz": {"by_the_defects": 140, "by_their_bonds_alone": 140, "in_the_pure_crystal": 350}}}, "lowest_resonance": {"frequency_THz": 4.1}, "the_guest's_neighbours": [{"to": "1 Al", "distance_Å": 1.8, "stretching_constant_eV_per_Å2": 7.4}, {"to": "1 Al", "distance_Å": 1.9, "stretching_constant_eV_per_Å2": 2.9}, {"to": "1 O", "distance_Å": 2.09, "stretching_constant_eV_per_Å2": 7.1}], "principal_stiffnesses_against_moving_that_atom_alone_eV_per_Å2": {"F": [5.4, 11.5, 20.3]}}, "HSE06": {"mean_conductivity_at_300_K_without_free_carriers_W_per_m_K": {"pure": 36.7, "1e17 per cm³": 36.7, "1e18 per cm³": 36.5, "1e19 per cm³": 35.3, "1e20 per cm³": 27.8, "1e21 per cm³": 13.7}, "defects_per_cm3_that_lower_it_by": {"a tenth": 3e+19, "half": 4.5e+20}, "with_1e20_defects_per_cm3": {"fall_at_300_K_percent": 24, "added_thermal_resistivity_at_300_K_m_K_per_kW": 8.7, "conductivity_at_300_K_with_part_of_the_scattering_W_per_m_K": {"the change of the bonds alone, as if the guest had no mass": 28.4}, "other_conductivities_W_per_m_K": {"across c, at 300 K": {"pure": 36.7, "with_defects": 27.7}, "along c, at 300 K": {"pure": 36.6, "with_defects": 28.1}, "at 200 K": {"pure": 71.3, "with_defects": 44.8}, "at 400 K": {"pure": 25.2, "with_defects": 20.8}, "at 600 K": {"pure": 15.9, "with_defects": 14.2}, "with boundaries that limit free paths to 20 nm, at 300 K": {"pure": 12.9, "with_defects": 10.7}, "with boundaries that limit free paths to 100 nm, at 300 K": {"pure": 21.5, "with_defects": 16.3}, "with boundaries that limit free paths to 1000 nm, at 300 K": {"pure": 30.5, "with_defects": 22.4}}, "below_which_half_of_the_heat_is_carried_by_relaxation_times_at_300_K": {"frequency_THz": {"pure": 5.1}, "free_path_nm": {"pure": 51}}, "mean_scattering_rates_of_phonons_at_300_K_per_ns": {"2 THz": {"by_the_defects": 2.7, "by_their_bonds_alone": 2.6, "in_the_pure_crystal": 35}, "3 THz": {"by_the_defects": 23, "by_their_bonds_alone": 21, "in_the_pure_crystal": 80}, "4 THz": {"by_the_defects": 190, "by_their_bonds_alone": 170, "in_the_pure_crystal": 140}, "6 THz": {"by_the_defects": 140, "by_their_bonds_alone": 120, "in_the_pure_crystal": 280}, "8 THz": {"by_the_defects": 130, "by_their_bonds_alone": 120, "in_the_pure_crystal": 380}, "12 THz": {"by_the_defects": 150, "by_their_bonds_alone": 140, "in_the_pure_crystal": 380}}}, "lowest_resonance": {"frequency_THz": 4.2}, "the_guest's_neighbours": [{"to": "1 Al", "distance_Å": 1.8, "stretching_constant_eV_per_Å2": 7.5}, {"to": "1 Al", "distance_Å": 1.9, "stretching_constant_eV_per_Å2": 2.6}, {"to": "1 O", "distance_Å": 2.09, "stretching_constant_eV_per_Å2": 7.3}], "principal_stiffnesses_against_moving_that_atom_alone_eV_per_Å2": {"F": [5.3, 11.3, 20.2]}}, "PBEsol": {"mean_conductivity_at_300_K_without_free_carriers_W_per_m_K": {"pure": 35.9, "1e17 per cm³": 35.9, "1e18 per cm³": 35.8, "1e19 per cm³": 34.6, "1e20 per cm³": 27.5, "1e21 per cm³": 13.6}, "defects_per_cm3_that_lower_it_by": {"a tenth": 3.2e+19, "half": 4.6e+20}, "with_1e20_defects_per_cm3": {"fall_at_300_K_percent": 23, "added_thermal_resistivity_at_300_K_m_K_per_kW": 8.5, "conductivity_at_300_K_with_part_of_the_scattering_W_per_m_K": {"the change of the bonds alone, as if the guest had no mass": 28.1}, "other_conductivities_W_per_m_K": {"across c, at 300 K": {"pure": 36.1, "with_defects": 27.5}, "along c, at 300 K": {"pure": 35.5, "with_defects": 27.4}, "at 200 K": {"pure": 69.5, "with_defects": 44.3}, "at 400 K": {"pure": 24.7, "with_defects": 20.5}, "at 600 K": {"pure": 15.6, "with_defects": 13.9}, "with boundaries that limit free paths to 20 nm, at 300 K": {"pure": 12.7, "with_defects": 10.6}, "with boundaries that limit free paths to 100 nm, at 300 K": {"pure": 21.2, "with_defects": 16.2}, "with boundaries that limit free paths to 1000 nm, at 300 K": {"pure": 29.9, "with_defects": 22.2}}, "below_which_half_of_the_heat_is_carried_by_relaxation_times_at_300_K": {"frequency_THz": {"pure": 5.0}, "free_path_nm": {"pure": 49}}, "mean_scattering_rates_of_phonons_at_300_K_per_ns": {"2 THz": {"by_the_defects": 2.6, "by_their_bonds_alone": 2.4, "in_the_pure_crystal": 36}, "3 THz": {"by_the_defects": 22, "by_their_bonds_alone": 19, "in_the_pure_crystal": 81}, "4 THz": {"by_the_defects": 190, "by_their_bonds_alone": 150, "in_the_pure_crystal": 140}, "6 THz": {"by_the_defects": 140, "by_their_bonds_alone": 130, "in_the_pure_crystal": 280}, "8 THz": {"by_the_defects": 120, "by_their_bonds_alone": 110, "in_the_pure_crystal": 360}, "12 THz": {"by_the_defects": 140, "by_their_bonds_alone": 140, "in_the_pure_crystal": 380}}}, "lowest_resonance": {"frequency_THz": 4.0}, "the_guest's_neighbours": [{"to": "1 Al", "distance_Å": 1.82, "stretching_constant_eV_per_Å2": 6.7}, {"to": "1 Al", "distance_Å": 1.91, "stretching_constant_eV_per_Å2": 2.6}, {"to": "1 O", "distance_Å": 2.09, "stretching_constant_eV_per_Å2": 6.5}], "principal_stiffnesses_against_moving_that_atom_alone_eV_per_Å2": {"F": [4.8, 10.5, 18.5]}}}, "agreement": "At 300 K, 1e20 of these defects per cm³ lower the mean conductivity by 25% in r²SCAN, 24% in HSE06 and 23% in PBEsol. So the methods agree closely on the added resistivity, whose largest value is 1.03 times the smallest. The lowest resonance is at 4.1 THz in r²SCAN, 4.2 THz in HSE06 and 4.0 THz in PBEsol.", "structure": {"host": {"cell_in_Å": {"r²SCAN": {"a": 4.754, "c": 12.98}, "HSE06": {"a": 4.751, "c": 12.973}, "PBEsol": {"a": 4.773, "c": 13.008}}, "sites_in_r²SCAN": [["Al", "12c", 0.0, 0.0, 0.1482], ["O", "18e", 0.3063, 0.0, 0.25]], "starting_structure": "a measured one from the Crystallography Open Database"}, "the_guest's_place_in_r²SCAN_as_fractions_of_the_cell": [0.364, 0.964, 0.244], "nearby_atoms_in_r²SCAN_in_Å_from_the_guest_with_x_along_a_and_y_in_the_plane_of_a_and_b": [["F", 0.0, 0.0, 0.0], ["Al", 0.69, -1.35, 0.99], ["Al", 0.61, 1.59, -0.84], ["O", -1.81, 1.04, 0.04], ["Al", -1.88, 0.06, -1.47], ["Al", -1.84, 0.06, 1.58], ["O", 1.31, 0.27, -2.11], ["O", 2.26, -1.14, 0.09], ["O", 1.3, 0.02, 2.24], ["O", 2.21, 1.41, 0.06], ["O", -0.85, -1.25, 2.23], ["O", -1.05, -1.36, -2.1], ["O", -0.15, -2.72, 0.09], ["O", -0.88, 1.48, -2.13], ["O", -2.53, -1.16, 0.08], ["O", -1.11, 1.62, 2.28], ["O", -0.16, 3.01, 0.08]]}, "notes": {"on all the methods": ["These values are for this defect alone, spread at random, with no clusters or precipitates. The higher concentrations may be far more than the crystal can dissolve.", "A charged defect comes with free carriers or with other defects that balance its charge, and their own scattering is left out, as is any heat that carriers conduct. For a shallow dopant, the free carriers can scatter more than the dopant does.", "The charge's pull on the ions is included only within the supercell. In 16 tests in r²SCAN, carrying it on to 11 Å by Coulomb's law typically raised the added resistivity by about 10% (from −4 to +21%), so it's probably a little low here, unless other charges screen that pull. The rates at the lowest frequencies typically rose by half, and at most nearly threefold, while some others fell. In 56 more tests it moved the lowest resonance by over 10% in about a tenth, and at most by a factor of two.", "Spin–orbit coupling is left out.", "In r²SCAN, the added resistivity at 1e20 per cm³ changes by 0.29% without the finest mesh of wavevectors, by relaxation times, and by 0.12% if the second neighbours' own force constants come from the strain alone.", "One of the pure crystal's shear moduli can be found from its long waves in two ways, which elasticity requires to agree. As speeds of sound, they differ by 7% in r²SCAN, probably from errors in the supercell's most distant force constants. ", "The pure crystal's own force constants and scattering rates were calculated once beforehand, in 304 core-hours, which the runs below leave out.", "VASP prints its BRMIX warning once in a charged cell's first, rough run, since that starts from neutral atoms' density. That one is harmless."]}, "run_times": ["r²SCAN relaxation in VASP, 2 runs (81 to 161 atoms): 503 to 1,269 s each on 16 vCPUs (Intel Xeon).", "r²SCAN force constants in VASP, 8 runs (81 to 161 atoms): 417 to 2,600 s each on 16 vCPUs (AMD EPYC, Intel Xeon).", "the change in the force constants, and the supercell's stability, 8 runs: 1 to 2 s each on 4 vCPUs (AMD EPYC, Intel Xeon).", "the T-matrix, and the Boltzmann equation in phono3py, 3 runs: 158 to 238 s each on 16 vCPUs (AMD EPYC, Intel Xeon).", "the scattering's phase shifts, for any resonances, 3 runs: 60 to 90 s each on 16 vCPUs (AMD EPYC, Intel Xeon).", "HSE06 relaxation in VASP (81 atoms): 952 s on 16 vCPUs (AMD EPYC).", "HSE06 force constants in VASP, 3 runs (81 atoms): 2,805 to 3,047 s each on 16 vCPUs (AMD EPYC).", "PBEsol relaxation in VASP (81 atoms): 143 s on 16 vCPUs (AMD EPYC).", "PBEsol force constants in VASP (81 atoms): 1,108 s on 16 vCPUs (Intel Xeon)."]}